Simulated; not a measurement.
{"formula": "YScAl", "space_group": "P-62m", "property": "optical response and colour of a metal", "method": {"name": "r²SCAN", "program": "dft", "known_error": "In our tests on 21 metals, its reflectance near 633 nm missed the measured one by 4 percentage points in the median, but by 19 to 28 in copper, TiN and AuAl₂, and in an earlier test by 38 in VN."}, "notes": ["The spectrum is that of independent particles, without local fields or spin–orbit coupling. The free electrons' damping isn't calculated, but taken as 0.1 eV. The transitions between bands are smeared by 0.1 eV, and their lifetimes, which would smooth peaks and dips, are left out.", "A reflectance is a flat surface's at normal incidence, and the colour is that of its mirror reflection in daylight. They and ε are means over polarisations. The film is free-standing and has that mean ε, and the sunlight is AM1.5G. The sphere is far smaller than the wavelength, and a value for a range is a mean over photon energy.", "The lowest plasmon is taken as the first energy at which ε₁ rises through zero with an ε₂ under 2, or under 5 if that zero is sharp. The strongest peak of energy loss can lie far higher. Over 8 eV ε₁ often grazes zero, so the plasmon can be many eV wide, and another zero could have counted. Its energy hasn't been tested against measurement.", "The remaining notes are on the crystal's structure and ground state.", "r²SCAN can give a metal moments that are too large, or that the real one lacks, and can choose the wrong order."], "caution": "Some of these results are doubtful; see the notes after them.", "values": {"unscreened_plasma_energy_of_free_electrons_eV": 2.8, "least_unscreened_plasma_energy_over_polarisations_eV": 1.08, "polarisation_of_plasmon_and_onset": "along c", "lowest_plasmon_eV": 13.23, "interband_onset_eV": null, "reflectance_percent": {"450 nm": 42, "550 nm": 51, "633 nm": 58, "650 nm": 58}, "permittivity_at_633_nm": {"ε1": -5.4, "ε2": 15}, "interband_ε2": {"0.5 eV": 29, "0.75 eV": 20, "1 eV": 19, "1.25 eV": 33, "1.5 eV": 26, "2 eV": 14, "3 eV": 7.4, "5 eV": 5.8}, "plasmonic_quality_−ε1/ε2_at_633_nm": 0.35, "colour_CIELAB": {"L*": 77, "a*": 3, "b*": 10, "C*": 10}, "sunlight_absorbed_by_an_opaque_piece_percent": 46, "daylight_through_a_10_nm_film_percent": 36, "width_of_hyperbolic_range_eV": 0.0, "absorption_of_a_small_sphere_in_water_um2_per_um3": {"400 to 700 nm": 25, "700 to 1350 nm": 5.3}, "mean_interband_ε2_from_800_to_2500_nm": 25}, "structure": {"cell": {"a": 8.162, "c": 3.899}, "sites": [["Y", "3f", 0.3987, 0, 0], ["Sc", "3g", 0.7396, 0, 0.5], ["Al", "1a", 0, 0, 0], ["Al", "2d", "1/3", "2/3", 0.5]], "relaxed_in": "r²SCAN", "starting_structure": "a calculated one from the Alexandria database"}, "ground_state": {"method": "r²SCAN", "program": "dft", "energy_above_hull_meV_per_atom": 21, "magnetic_order": "ferromagnetic"}, "notes_on_the_results": {"notes": ["The free electrons' plasma energy is 2.80 eV (1.1 across c and 4.6 along c). The plasmon is given for light polarised along c, where the crystal conducts best. That polarisation's ε₁ first rises through zero at 1.17 eV, but with an ε₂ of 19 that is too damped to count as a plasmon. The lowest zero that is sharp, or has little loss, is the plasmon at 13.23 eV.", "Up to 8 eV, the mean ε₂ of the transitions between bands has local peaks of 35 at 1.3 eV and 7.3 at 6.0 eV. For light polarised along c, the ε₂ of the transitions between bands is already over 1 at 0.3 eV, the lowest energy that is looked at, so no onset is given. A clear window, in which it stays under 1 just above the plasmon, is looked for only where the plasmon lies under 5 eV.", "At 633 nm, depending on the polarisation, it reflects 57% across c and 60% along c, a contrast of 3 points.", "The absorption of a small sphere of it in water has no strong, clear peak between 0.5 and 5 eV, but rises to 65 μm² per μm³ by 5 eV. The sphere's plasmon needs ε₁ near −3.5 and a small ε₂.", "From 3.50 eV to 4.92 eV, ε₁ is negative for one polarisation and positive for another, and that is the widest of several such stretches. But to count as hyperbolic it has to be larger in size than ε₂ in both, and no such range is 0.05 eV wide. Within that stretch it comes nearest at 4.24 eV, where ε is 1.9 + 7.3i across c and −2.0 + 8.0i along c.", "These are the figures of the magnetic order that is given, and can change much with that order. The plasma energy and colour can be far off if the moments are false. Its free electrons move almost only along one direction. Such a metal often opens a gap by a Peierls distortion, which needs a larger cell or less symmetry than the relaxation allows."]}, "run_times": {"this_property": ["r²SCAN single point with independent-particle optics (9 atoms, 468 k-points, 136 bands, k·p interpolation between the k-points, spin-polarised): 6.0 min on 4 vCPUs (Intel Xeon)."]}}